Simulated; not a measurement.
{"formula": "Li2Al2CrSbO8", "space_group": "Cm", "property": "orbital make-up of the electronic states", "method": {"name": "r²SCAN+U (U = 1 eV on Cr), with Löwdin's projections of the states", "program": "our DFT code", "known_error": "In our tests on eleven compounds of Cr to Ni, VASP's U, which acts on other orbitals than our DFT code's, gave the d states 1 to 9 points more of the valence edge, in one made the lowest empty state another band's, and moved the d states' centre up by up to 0.4 eV and the anion's p down by up to 0.6 in the five where those were compared, while another choice of orbitals often changes a share by 10 to 60% of itself."}, "notes": ["Our DFT code projects the states on free atoms' orbitals, made orthogonal by Löwdin's method, and our own script averages over energy, so counts and shares are approximate.", "A shell's centre is the mean energy of the middle 80% of its filled states, over all its element's atoms, and its marks are the means around their 10% and 90% points. Its count includes its share of the bonds, so a formally empty shell has one too.", "What a shell has below the lowest energy that is counted, as in the 2s bands of N, O and F, is left out, so its count can be short.", "Energies are from the valence-band top, and states are counted down to −12 eV, or −17 for Sb 5s. A shell may have gaps between its marks, so its centre is a mean and needn't be a level. Weight in a distant band can pull a mark far out, and the centre too.", "The U lowers the filled states of the shell that it acts on and raises the empty ones, so these figures depend on its size.", "The shares of the highest filled and the lowest empty state are means over any states that are degenerate with them. Those within 0.3 eV can differ, since a flatter band nearby can outweigh that state.", "The rest of the states lies in shells that aren't named, such as most elements' outer s, or in no orbital, as between the atoms. Most metals' empty p shells aren't projected on, so their neighbours' counts and shares take in part of that weight.", "These states are calculated without spin–orbit coupling, which would split Sb 5p.", "The remaining notes are on the crystal's structure and ground state.", "In our tests on oxides, the gap in r²SCAN with a U missed measured ones by 0.5 eV on average, and was about as often too wide as too narrow.", "r²SCAN+U can choose the wrong magnetic order, or give one to a crystal that really has none."], "values": {"filled_shells": {"Al 3p": {"electrons_per_atom": 0.7, "centre_eV": -4.61, "lower_mark_eV": -6.3, "upper_mark_eV": -2.7}, "Cr 3d": {"electrons_per_atom": 4.1, "centre_eV": -2.02, "lower_mark_eV": -5.4, "upper_mark_eV": -0.2}, "Sb 5s": {"electrons_per_atom": 0.7, "centre_eV": -9.04, "lower_mark_eV": -9.4, "upper_mark_eV": -6.4}, "Sb 5p": {"electrons_per_atom": 1.1, "centre_eV": -5.7, "lower_mark_eV": -6.7, "upper_mark_eV": -3.5}, "O 2p": {"electrons_per_atom": 5.1, "centre_eV": -3.47, "lower_mark_eV": -6.1, "upper_mark_eV": -1.8}}, "shares_within_0.3_eV_of_the_valence_band_top_percent": {"Cr 3d": 63, "O 2p": 33, "Al 3p": 1, "the rest": 3}, "shares_within_0.3_eV_of_the_conduction_band_bottom_percent": {"O 2p": 29, "Sb 5s": 28, "Cr 3d": 11, "Al 3p": 2, "Sb 5p": 1, "the rest": 30}, "shares_of_the_highest_filled_state_percent": {"Cr 3d": 59, "O 2p": 37, "the rest": 3}, "shares_of_the_lowest_empty_state_percent": {"Sb 5s": 28, "O 2p": 26, "Cr 3d": 5, "Sb 5p": 1, "Al 3p": 1, "the rest": 39}}, "structure": {"cell": {"a": 9.923, "b": 5.726, "c": 9.446, "beta": 90.2}, "sites": [["Li", "2a", 0, 0, 0], ["Li", "2a", 0.0045, 0, 0.4954], ["Li", "2a", 0.3341, 0, 0.4135], ["Li", "2a", 0.6694, 0, 0.9189], ["Al", "2a", 0.1719, 0, 0.7236], ["Al", "2a", 0.8311, 0, 0.2243], ["Al", "4b", 0.0857, 0.2547, 0.2242], ["Cr", "4b", 0.4179, 0.2439, 0.7237], ["Sb", "2a", 0.3331, 0, 0.9994], ["Sb", "2a", 0.6694, 0, 0.494], ["O", "2a", 0.0013, 0, 0.3074], ["O", "2a", 0.0116, 0, 0.8152], ["O", "2a", 0.1643, 0, 0.1109], ["O", "2a", 0.3264, 0, 0.6184], ["O", "2a", 0.486, 0, 0.8568], ["O", "2a", 0.5185, 0, 0.3493], ["O", "2a", 0.667, 0, 0.125], ["O", "2a", 0.8404, 0, 0.6019], ["O", "4b", 0.0883, 0.2445, 0.6067], ["O", "4b", 0.2426, 0.2758, 0.3477], ["O", "4b", 0.2589, 0.2236, 0.8518], ["O", "4b", 0.4183, 0.2542, 0.1113]], "relaxed_in": "r²SCAN+U (U = 1 eV on Cr)", "starting_structure": "a calculated one from the Materials Project"}, "ground_state": {"method": "r²SCAN+U", "program": "our DFT code", "energy_above_hull_meV_per_atom": 0, "magnetic_order": "antiferromagnetic"}, "run_times": {"this_property": ["Our DFT code, r²SCAN+U single point with density of states (56 atoms, 75 k-points, 700-point k-mesh for the density of states, spin-polarised): 9.2 min on 16 vCPUs (AMD EPYC)."]}}